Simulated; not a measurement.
{"reaction": "SnMe2Cl2 → SnMe2Cl + Cl", "what": "Loss of Cl from dichlorodimethyltin as a radical, in the gas", "ligands": {"Me": "methyl"}, "about": "Each species is calculated as one uncharged molecule in vacuum, in its lowest form found, whatever its form in a real solid, liquid or vapour. Molecules are chosen to fill series, and some have never been made.", "series": ["Loss of Cl from MMe2Cl2 as a radical, in the gas", "Loss of X from SnMe2X2 as a radical, in the gas", "Loss of Cl from SnCl2Z2 as a radical, in the gas", "Loss of Cl from SnClₙMe₄₋ₙ as a radical, in the gas"], "method": {"program": "The DFT code, in Gaussian basis sets, with all electrons and scalar relativity (X2C).", "structures": "Shapes, conformers and spins were searched with the learned potential OrbMol-v2. The lowest few of each spin were then relaxed in PBE0-D3(BJ), which also gave the harmonic vibrations. That used x2c-TZVPPall on C and H, and the energies' basis on other atoms.", "energies": "Single points on those structures, each with a search for lower electronic states, in x2c-TZVPPall (quadruple zeta from K on) with added diffuse functions, and with no counterpoise correction. Open shells are unrestricted, and so is a singlet where that lowers it. Each species has the spin that is lowest in ωB97M-V, which is the main method. ωB97M(2) is a double hybrid.", "CCSD(T)": "On restricted Hartree–Fock orbitals, in x2c-TZVPPall, plus MP2's change on going to x2c-QZVPPall with added diffuse functions. Hf to Hg instead have cc-pwCVTZ-PP and cc-pwCVQZ-PP, with core potentials. The valence is correlated, with any shells just under it, and the rest is frozen. It isn't extrapolated to a complete basis.", "thermal_terms": "An ideal gas at 1 bar, of rigid rotors with PBE0-D3(BJ)'s unscaled harmonic vibrations. The entropy of modes under about 100 cm⁻¹ is damped by Grimme's formula. Only one conformer counts, so entropies and free energies of floppy molecules are rough. All the methods share these terms, and the spin–orbit shift.", "charges_and_bond_orders": "Intrinsic charges and spin populations come from the DFT code's own form of intrinsic atomic orbitals, and bond orders are Wiberg–Mayer indices in similar orbitals.", "spin_orbit_coupling": "Its shift is that of self-consistent two-component PBE0, in a triple-zeta basis with spin–orbit core potentials on heavy atoms. A light degenerate radical has its first-order lowering instead, and a free F, Cl or Br atom has its hydride's shift plus that lowering (an atom's from the DFT code's built-in PBE atom)."}, "check_against_measurements": "On 36 measured main-group bond enthalpies (nearly all to H, halogens or alkyls, and none of them to Ga or In), ωB97M-V is off by a mean of 10 kJ/mol (3.1%), and passes the marks that were set beforehand. Its changes between like molecules are 18% off, and 40 of the 40 clear ones have the right sign. The other methods' mean errors are PBE0-D3(BJ) 4.7% on 39, r²SCAN-D4 5.4% on 39, ωB97M(2) 3.3%, CCSD(T) 3.3% on 38. Cases that the two ωB97M functionals were probably fitted to don't count for those.", "check_of_the_search": "Of 139 random reactions that were searched again, with 2.5 times the effort and other random starts, 0 of 263 species and 2 of 32 saddles came out over 4 kJ/mol lower. The largest fall in a barrier was 41 kJ/mol (13%). The reaction enthalpies moved by a mean of 0.1 kJ/mol (0.04%). That leaves out 1 whose repeat hadn't ended.", "products_less_reactants": {"enthalpy_at_298_K_kJ_per_mol": {"ωB97M-V": 396.3, "PBE0-D3(BJ)": 391.0, "r²SCAN-D4": 389.7, "ωB97M(2)": 397.6, "CCSD(T)": 391.8}, "agreement": "The 5 values agree on its sign. They span 8 kJ/mol, or 2% of ωB97M-V's.", "its_parts_kJ_per_mol": {"ωB97M-V electronic energy": 404.5, "spin–orbit shift": -4.0, "PBE0-D3(BJ) zero-point energy": -6.2, "heating to 298 K": 2.1}, "PBE0-D3(BJ)_entropy_at_298_K_J_per_mol_K": 141, "ωB97M-V_Gibbs_energy_at_1_bar_kJ_per_mol": {"298 K": 354, "500 K": 325, "700 K": 296}, "D3(BJ)_dispersion's_part_of_PBE0's_value_kJ_per_mol": 6.2}, "the_broken_bond_in_PBE0-D3(BJ)": {"ligand": "Cl", "distances_Å": {"Sn–Cl": 2.337}, "bond_order": 0.81, "relaxed_force_constant_N_per_m": 212, "ligand's_intrinsic_charge_e": -0.41, "ligand's_Bader_charge_e": -0.61, "electronic_energy_to_part_the_unrelaxed_fragments_kJ_per_mol": 408, "their_relaxation_afterwards_kJ_per_mol": {"the rest": -10, "the ligand": 0}}, "ceilings_on_the_rate": {"method": "A rough ceiling, as no path was searched: the equilibrium constant, times the rate at which the two products would rejoin if every collision of hard spheres 5 Å across did so, and at most kT/h. A barrier to rejoining, a change of spin or the need to line up makes the real rate lower, perhaps by powers of ten. It's the forward rate alone, in the high-pressure limit, so a small molecule at a reactor's pressure can be far slower, and a surface far faster. The rates aren't checked against measurements, and an error of 10 kJ/mol changes one 8-fold at 300 °C. The methods share their entropies, whose error can be tenfold too, and isn't in the spread.", "200 °C": {"log10_of_the_rate_per_s": {"ωB97M-V": -26.5, "PBE0-D3(BJ)": -25.9, "r²SCAN-D4": -25.8, "ωB97M(2)": -26.6, "CCSD(T)": -26.0}, "spread_across_methods_in_powers_of_ten": 0.9, "in_ωB97M-V": {"set_by": "the products' parting", "ΔH_kJ_per_mol": 397, "log10_of_the_prefactor_of_exp(−ΔH/RT)_per_s": 17.3}}, "300 °C": {"log10_of_the_rate_per_s": {"ωB97M-V": -18.9, "PBE0-D3(BJ)": -18.4, "r²SCAN-D4": -18.3, "ωB97M(2)": -19.0, "CCSD(T)": -18.4}, "spread_across_methods_in_powers_of_ten": 0.7, "in_ωB97M-V": {"set_by": "the products' parting", "ΔH_kJ_per_mol": 397, "log10_of_the_prefactor_of_exp(−ΔH/RT)_per_s": 17.3}}, "400 °C": {"log10_of_the_rate_per_s": {"ωB97M-V": -13.5, "PBE0-D3(BJ)": -13.1, "r²SCAN-D4": -13.0, "ωB97M(2)": -13.6, "CCSD(T)": -13.2}, "spread_across_methods_in_powers_of_ten": 0.6, "in_ωB97M-V": {"set_by": "the products' parting", "ΔH_kJ_per_mol": 397, "log10_of_the_prefactor_of_exp(−ΔH/RT)_per_s": 17.3}}}, "species": [{"species": "SnMe2Cl2", "name": "dichlorodimethyltin", "formula": "C2H6Cl2Sn", "spin": "singlet", "starts_relaxed": {"by the learned potential": 16, "by DFT, until clearly higher": 1}, "in_PBE0-D3(BJ)": {"bonds_to_the_centre": [{"ligand": "Me", "count": 2, "distances_Å": {"Sn–C": 2.121}, "bond_order": 0.87, "relaxed_force_constant_N_per_m": 225, "ligand's_intrinsic_charge_e": -0.23}, {"ligand": "Cl", "count": 2, "distances_Å": {"Sn–Cl": 2.337}, "bond_order": 0.81, "relaxed_force_constant_N_per_m": 212, "ligand's_intrinsic_charge_e": -0.41}], "angles_degrees": {"C–Sn–C": [122], "C–Sn–Cl": [107], "Cl–Sn–Cl": [106]}, "centre's_charge_e": {"intrinsic": 1.28, "Bader": 1.8}, "dipole_moment_D": 3.83, "highest_filled_level_eV": -8.33, "orbital_gap_eV": 7.32, "zero_point_energy_kJ_per_mol": 196.0, "entropy_at_298_K_J_per_mol_K": 399, "strongest_harmonic_infrared_bands_[cm⁻¹,km/mol]": [[132, 18], [364, 107], [562, 20], [789, 60], [805, 50]], "atoms_Å": "Sn 0.000 0.000 0.000; C 1.211 -1.000 -1.426; H 1.907 -0.278 -1.847; H 0.582 -1.409 -2.216; H 1.763 -1.802 -0.937; C -1.486 -1.018 1.121; H -1.024 -1.808 1.712; H -1.963 -0.296 1.782; H -2.226 -1.443 0.446; Cl -1.064 1.756 -1.117; Cl 1.442 1.013 1.534"}}, {"species": "SnMe2Cl", "name": "chlorodimethyltin", "formula": "C2H6ClSn", "spin": "doublet", "⟨S²⟩_in_ωB97M-V": 0.753, "starts_relaxed": {"by the learned potential": 16, "by DFT, until clearly higher": 1}, "in_PBE0-D3(BJ)": {"bonds_to_the_centre": [{"ligand": "Me", "count": 2, "distances_Å": {"Sn–C": 2.16}, "bond_order": 0.9, "relaxed_force_constant_N_per_m": 188, "ligand's_intrinsic_charge_e": -0.24}, {"ligand": "Cl", "count": 1, "distances_Å": {"Sn–Cl": 2.368}, "bond_order": 0.84, "relaxed_force_constant_N_per_m": 190, "ligand's_intrinsic_charge_e": -0.42}], "angles_degrees": {"C–Sn–C": [112], "C–Sn–Cl": [103]}, "centre's_charge_e": {"intrinsic": 0.91, "Bader": 1.26}, "centre's_intrinsic_spin_population": 0.72, "dipole_moment_D": 3.22, "highest_filled_level_eV": -6.03, "orbital_gap_eV": 2.85, "zero_point_energy_kJ_per_mol": 189.8, "entropy_at_298_K_J_per_mol_K": 375, "strongest_harmonic_infrared_bands_[cm⁻¹,km/mol]": [[343, 56], [490, 11], [513, 25], [741, 26], [784, 37]], "atoms_Å": "Sn 0.000 0.000 0.000; C -1.422 -0.080 -1.624; H -1.840 -1.081 -1.699; H -0.936 0.192 -2.560; H -2.215 0.633 -1.394; C 0.706 2.010 0.354; H 1.292 2.354 -0.497; H 1.313 2.033 1.257; H -0.171 2.645 0.485; Cl -1.326 -0.455 1.909"}}, {"species": "Cl", "name": "chlorine atom", "formula": "Cl", "smiles": "[Cl]", "spin": "doublet", "⟨S²⟩_in_ωB97M-V": 0.752}], "run_times": ["search over shapes, conformers and spins, with the learned potential OrbMol-v2, 2 runs (10 to 11 atoms): 29 to 36 s each on 4 vCPUs (AMD EPYC).", "PBE0-D3(BJ) relaxations and vibrations, in the DFT code, 3 runs (1 to 11 atoms): 5 to 208 s each on 4 vCPUs (AMD EPYC, Intel Xeon).", "single points in four functionals, with PBE0's charges and bond orders, in the DFT code, 3 runs (1 to 11 atoms): 7 to 113 s each on 4 vCPUs (AMD EPYC, Intel Xeon).", "PBE0 single points without and with spin–orbit coupling, in the DFT code, 3 runs (2 to 11 atoms): 3 to 42 s each on 4 vCPUs (AMD EPYC).", "CCSD(T) in a triple-zeta basis, and MP2 in a quadruple-zeta one, in the DFT code, 2 runs (10 to 11 atoms): 51 to 74 s each on 16 vCPUs (AMD EPYC).", "CCSD(T) in a triple-zeta basis, and MP2 in a quadruple-zeta one, in the DFT code (1 atoms): 4 s on 4 vCPUs (AMD EPYC).", "PBE0-D3(BJ) single points of the two unrelaxed fragments, in the DFT code (10 atoms): 10 s on 4 vCPUs (AMD EPYC)."]}